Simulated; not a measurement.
{"formula": "PbFe12O19", "space_group": "P6_3/mmc", "property": "relaxed structure and ground state", "method": {"name": "LDA", "program": "dft", "in_general": "The crystal is relaxed with density functional theory in a plane-wave PAW code, using LDA, the local density approximation, with spin. DFT starts from a learned potential's guess (PET-MAD or PET-OMat) where that lies near the starting structure, and from the starting structure too where the guess goes far. A few collinear magnetic orders are tried wherever a moment survives, and the relaxation keeps the starting symmetry unless such an order lowers it. All this is at 0 K, for perfectly ordered crystals, without zero-point energy, spin–orbit coupling, a Hubbard U or long-range dispersion forces.", "caveats": ["The ground state's runs didn't search the filling of the open d or f shell, so a state of lower energy, perhaps with a gap, may have been missed.", "Its PAW files were made for PBE, and in tests two programs' LDA formation energies typically differed by 0.01 eV per atom, and by 0.02 in oxides."]}, "caution": "Some of these results are doubtful; see the notes after them.", "values": {"volume_Å3_per_atom": 8.87, "density_g_per_cm3": 6.91, "formation_energy_eV_per_atom": -1.507, "band_gap_eV": 0.0, "magnetic_order": "ferrimagnetic", "net_spin_moment_μB_per_formula_unit": 1.59, "largest_atomic_spin_moment_μB": 2.87}, "structure": {"cell": {"a": 5.472, "c": 21.881}, "sites": [["Pb", "2c", "1/3", "2/3", 0.25], ["Fe", "2a", 0, 0, 0], ["Fe", "2b", 0, 0, 0.25], ["Fe", "4f", "1/3", "2/3", 0.5224], ["Fe", "4f", "1/3", "2/3", 0.6927], ["Fe", "12k", 0.1608, 0.3216, 0.1113], ["O", "4e", 0, 0, 0.1614], ["O", "4f", "1/3", "2/3", 0.063], ["O", "6h", 0.8147, 0.6294, 0.25], ["O", "12k", 0.151, 0.302, 0.5554], ["O", "12k", 0.4967, 0.9934, 0.1527]], "relaxed_in": "LDA", "starting_structure": "a calculated one from the Materials Project", "before_relaxation": {"space_group": "P6_3/mmc", "cell": {"a": 5.966, "c": 23.222}, "sites": [["Pb", "2c", "1/3", "2/3", 0.25], ["Fe", "2a", 0, 0, 0], ["Fe", "2b", 0, 0, 0.25], ["Fe", "4f", "1/3", "2/3", 0.5269], ["Fe", "4f", "1/3", "2/3", 0.6909], ["Fe", "12k", 0.1678, 0.3356, 0.1085], ["O", "4e", 0, 0, 0.1522], ["O", "4f", "1/3", "2/3", 0.0562], ["O", "6h", 0.8174, 0.6348, 0.25], ["O", "12k", 0.1518, 0.3036, 0.5505], ["O", "12k", 0.4976, 0.9952, 0.1498]]}}, "notes_on_the_results": {"notes": ["Relaxed PbFe₁₂O₁₉: space group P6_3/mmc, 64 atoms in the primitive cell, 8.87 Å³ per atom, 6.91 g/cm³", "Neighbours: Pb has 12 O (6 at 2.63 and 6 at 2.74 Å) [PbO₁₂ anticuboctahedron]. Fe1 and Fe4 have 6 O at 1.83 to 1.88 Å [FeO₆ octahedron, angles 80 to 99°]. Fe2 has 5 O (3 at 1.76 and 2 at 1.94 Å) [FeO₅ trigonal bipyramid]. Fe3 has 4 O at 1.87 Å [FeO₄ tetrahedron, angles 106 to 113°]. Fe5 has 6 O at 1.83 to 1.95 Å [FeO₆ octahedron, angles 80 to 95°]. O1 and O4 have 4 Fe at 1.87 to 1.94 Å. O2 has 4 Fe (1 at 1.87 and 3 at 1.95 Å). O3 has 3 Fe (1 at 1.76 and 2 at 1.88 Å) and 2 Pb at 2.74 Å. O5 has 3 Fe at 1.83 Å and 1 Pb at 2.63 Å. The shortest Fe–Fe distance is 2.51 Å and Pb–Fe 3.16 Å.", "Formation energy: −1.507 eV per atom, from fcc Pb (space group Fm-3m), hcp Fe (space group P6_3/mmc; LDA puts this form 160 meV per atom lower than bcc Fe) and O₂ molecules.", "Magnetism: undecided, since the lowest states are too close to rank with confidence. One has a net moment of 0.6 μB per formula unit, and the results here are for another, which is ferrimagnetic, with a net moment of 1.59 μB per formula unit (μ₀M = 0.065 T). Spins are parallel out to 2.83 Å, and opposed in half of the Fe1–Fe5 pairs at 2.87 Å and in half of the Fe1–Fe3 pairs at 3.20 Å. That leaves out the Fe atoms with smaller moments. The moments within atomic spheres, whose radii are about 0.4 of each atom's shortest bond and so grow with it, are Fe1 0.33; Fe2 −0.47; Fe3 ±2.86; Fe4 0.72 and 0.68; Fe5 ±0.95; O1 ±0.04; O2 ±0.07; O4 ±0.06; O5 0.05 and −0.02 μB.", "This is the lowest state found from 101 collinear starts. On the structure relaxed from parallel spins, rougher runs with fewer k-points give the states these energies in meV per magnetic atom, by the share of pairs that are opposed: half of Fe1–Fe5 at 2.87 Å, half of Fe4–Fe5 at 3.27 Å and all of Fe1–Fe4 at 5.25 Å, −6.6; half of Fe1–Fe5 at 2.87 Å, half of Fe4–Fe5 at 3.27 Å and half of Fe1–Fe4 at 5.25 Å, −6.5; this order (half of Fe1–Fe5 at 2.87 Å, half of Fe4–Fe5 at 3.27 Å and none of Fe1–Fe4 at 5.25 Å), −6.4; parallel on Fe1, Fe3, Fe4 and Fe5 with Fe2 opposed, 0. With each relaxed and with the full k-points, this state lies 11.5 meV per magnetic atom below the state whose large Fe spins are parallel. The order that is lowest in the list has no final run to set against this one, so the pattern of the opposed spins is in doubt. The list leaves out further states, from −5.1 up. The atoms that count as magnetic here are 11/12 of the Fe.", "Band gap (LDA): none, so it is a metal. The density of states at the Fermi level, averaged over about 0.1 eV, is 0.65 per eV per atom. Its spin polarisation is 11%, in favour of the majority spin."], "on_the_method": {"caveats": ["The order that is lowest in the list has no final run to set against this one, so the pattern of the opposed spins is in doubt."]}}, "run_times": {"this_calculation": ["The learned potential PET-OMat, first guess at the structure, which DFT may not use (64 atoms): 9 s on 4 vCPUs (Intel Xeon).", "LDA single point, 2 runs (64 atoms): 22 s (54 k-points, light settings) and 47 s (16 k-points, spin-polarised) on 4 vCPUs (AMD EPYC).", "LDA single point, 43 runs (64 atoms, spin-polarised): from 17 s to 4.4 min (both of those: 50 k-points, light settings) on 16 vCPUs, summing to 47 min.", "LDA relaxation, with its SCF unconverged, 4 runs (64 atoms, 98 k-points, spin-polarised): from 14 min (2 steps) to 20 min (4 steps) on 16 vCPUs, summing to 69 min.", "LDA relaxation, 4 runs (64 atoms, 98 k-points, spin-polarised): from 69 min (11 steps) to 3.0 h (13 steps) on 32 vCPUs, summing to 7.0 h.", "LDA relaxation (64 atoms, 98 k-points, spin-polarised, 11 steps): 14 min on 16 vCPUs (AMD EPYC).", "LDA relaxation, 7 runs (64 atoms, 98 k-points, spin-polarised): from 42 s (2 steps) to 8.4 min (7 steps) on 16 vCPUs, summing to 26 min.", "LDA single point, 39 runs (spin-polarised, light settings): from 59 s to 16 min (both of those: 64 atoms, 54 k-points) on 16 vCPUs, summing to 2.6 h.", "LDA single point, 35 runs (spin-polarised, light settings): from 3.6 min to 42 min (both of those: 64 atoms, 54 k-points) on 32 vCPUs, summing to 7.4 h.", "LDA single point, with its SCF unconverged, 15 runs (spin-polarised, light settings): from 7.2 min (64 atoms, 54 k-points) to 31 min (128 atoms, 36 k-points) on 16 vCPUs, summing to 3.7 h.", "LDA single point with band energies, 2 runs (64 atoms, 243 k-points, spin-polarised): 3.0 min (bands at 47 k-points) and 3.4 min (bands at 52 k-points) on 16 vCPUs (AMD EPYC).", "Together these used 605 vCPU-hours."]}}